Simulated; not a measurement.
{"formula": "Cs2Dy2US6", "space_group": "C2/m", "property": "electric field gradients and quadrupole couplings", "method": {"name": "r²SCAN+rVV10", "program": "our DFT code", "known_error": "In our tests on 74 crystals, none a known magnet or with a U, 83 quadrupole couplings lay typically 10% from the measured ones, but small ones can be far off, and in four salts with nearly degenerate d orbitals Fe's Mössbauer splittings were mostly 1.6 to 3 times too large."}, "notes": ["The gradients are for atoms at rest. Vzz is the tensor's principal value of largest size. A coupling is the size of eQVzz/h, for the isotope's tabulated quadrupole moment Q (Stone, IAEA, INDC(NDS)-0833, 2021). A site's number counts its element's sites in the structure's order.", "Spin–orbit coupling is left out, which can move the gradients at and beside U. In our tests it moved some heavy elements' by next to nothing, and Bi's in Bi₂Se₃ by over half.", "Any hyperfine field from the 4f moments of Dy is left out.", "The remaining notes are on the crystal's structure and ground state.", "Dy is calculated as trivalent, with its 4f electrons held in the core, so their moment and levels are left out. Its PAW file is pslibrary's, regenerated with an added f projector that was set by agreement with VASP.", "A partly filled 5f shell has several states in r²SCAN, and a calculation can end in one that is up to 0.1 eV per atom above the lowest, with another gap and another ranking of the magnetic orders.", "The ground state's moments on uranium are the spins alone, without the orbital moments that spin–orbit coupling brings. The real moments on uranium, and their order, may be quite different, or they may vanish.", "r²SCAN puts the filled 5f levels of uranium too high and the empty ones too low, so the real gap may be much wider than r²SCAN's.", "The ground state's values with spin–orbit coupling are our DFT code's without it, plus the changes that VASP finds in r²SCAN, since our DFT code can't add it with our PAW files that hold 4f electrons in the core.", "r²SCAN+rVV10 can choose the wrong magnetic order, or give one to a crystal that really has none."], "caution": "The crystal's structure or ground state is in some doubt; see the notes after the results.", "structure": {"cell": {"a": 6.945, "b": 12.071, "c": 8.494, "beta": 106.17}, "sites": [["Cs", "4g", 0, 0.1681, 0], ["Dy", "4h", 0, 0.3333, 0.5], ["U", "2c", 0, 0, 0.5], ["S", "4i", 0.2693, 0, 0.3218], ["S", "8j", 0.2253, 0.1659, 0.6786]], "relaxed_in": "r²SCAN+rVV10", "starting_structure": "a calculated one from the Alexandria database"}, "values": {"sites": {"Cs": {"Vzz_1e21_V_per_m2": -13.3, "asymmetry": 0.04, "isotope": "133Cs", "quadrupole_coupling_size_MHz": 1.11, "highest_NQR_line_MHz": 0.237}, "Dy": {"Vzz_1e21_V_per_m2": null}, "U": {"Vzz_1e21_V_per_m2": null}, "S1": {"Vzz_1e21_V_per_m2": -0.73, "asymmetry": 0.48, "Vzz_axis": "at 16° to its shortest bond (to U)", "isotope": "33S", "quadrupole_coupling_size_MHz": 1.23, "highest_NQR_line_MHz": 0.637}, "S2": {"Vzz_1e21_V_per_m2": -0.67, "asymmetry": 0.35, "isotope": "33S", "quadrupole_coupling_size_MHz": 1.12, "highest_NQR_line_MHz": 0.57}}}, "ground_state": {"method": "r²SCAN+rVV10", "program": "our DFT code", "energy_above_hull_meV_per_atom": 0, "magnetic_order_without_4f_moments": "antiferromagnetic"}, "notes_on_the_results": {"notes": ["In 10²¹ V/m², Vzz comes out as +5.42 (asymmetry 0.09) at Dy. That isn't given as a value, since the 4f electrons are frozen as a round shell, which leaves out their own gradient.", "In 10²¹ V/m², Vzz comes out as +10.9 (asymmetry 0.34) at U. That isn't given as a value, since the f shell may be partly filled, and this calculation can't be relied on for which of its orbitals are filled.", "By Löwdin's projections, S1's p orbital along the axis of Vzz holds 1.57 electrons, and the two across it 1.57 each on average; S2's p orbital along the axis of Vzz holds 1.57 electrons, and the two across it 1.57 each on average. These counts move charge from anions to cations, so they compare only between sites with like neighbours, and to about 0.03 electron. In our tests an imbalance of under 0.2 electron followed the gradient poorly.", "The gradients are those of the magnetic state, whose order, uneven filling of the orbitals or slight distortion can give a site a gradient or an asymmetry that the structure's symmetry forbids. Where it makes a site's atoms differ, the largest is given. Vzz runs from −0.67 to −0.54 at S2. An NQR line leaves out the hyperfine field of that order, which would split it.", "The remaining notes are on the crystal's structure and ground state.", "In its magnetic order, a distortion strains the crystal by up to 0.3%, which is averaged out in the structure that is given."]}, "run_times": {"this_property": ["Our DFT code, r²SCAN+rVV10 single point with electric field gradients (22 atoms, 64 k-points, spin-polarised): 10 min on 16 vCPUs (Intel Xeon).", "Our DFT code, r²SCAN+rVV10 single point (22 atoms, 64 k-points, spin-polarised): 6.8 min on 16 vCPUs (Intel Xeon).", "Together these used 4.6 vCPU-hours."]}}